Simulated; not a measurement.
{"formula": "MgZr6N", "space_group": "P-1", "property": "Bader charges", "method": {"name": "r²SCAN, with Bader's analysis of the density", "program": "our DFT code", "known_error": "In our tests on over 100 crystals, our DFT code's and VASP's mean charges of an element differed by 0.01 e in the median, and by about 0.3 e at most, in perchlorates, where our DFT code's match a calculation with all the electrons."}, "notes": ["Sites are numbered by element in the order of the structure's list, and are given only where an element's atoms differ by 0.05 e or more.", "A Bader charge is not an oxidation state: in a salt it's usually smaller, and in an alloy it also counts how the atoms share the space.", "Our own script averages the atoms' charges, and gives any maximum of the density on a bond between two like atoms of a non-metal or metalloid to those atoms.", "Electrons between the atoms, as in an electride, count as an atom's unless the density has a maximum there."], "structure": {"cell": {"a": 5.274, "b": 5.858, "c": 5.943, "alpha": 98.65, "beta": 112.75, "gamma": 89.47}, "sites": [["Mg", "1a", 0, 0, 0], ["Zr", "2i", 0.0873, 0.602, 0.2751], ["Zr", "2i", 0.3179, 0.1789, 0.5517], ["Zr", "2i", 0.4467, 0.6988, 0.8391], ["N", "1h", 0.5, 0.5, 0.5]], "relaxed_in": "r²SCAN", "starting_structure": "a calculated one from the Alexandria database"}, "values": {"mean_charges_e": {"Mg": 1.29, "Zr": 0.12, "N": -2.02}, "charges_of_unlike_sites_e": {"Zr1": 0.0, "Zr2": 0.01, "Zr3": 0.35}, "mean_basin_volumes_Å3": {"Mg": 8.2, "Zr": 24.5, "N": 12.1}}, "ground_state": {"method": "r²SCAN", "program": "our DFT code", "energy_above_hull_meV_per_atom": 98, "magnetic_order": "none"}, "run_times": {"this_property": ["Our DFT code, r²SCAN single point with Bader charges (8 atoms, 560 k-points): 24 s on 16 vCPUs (AMD EPYC)."]}}